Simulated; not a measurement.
{"formula": "AgIn4AlSe8", "space_group": "P-42m", "property": "lattice thermal conductivity", "of": {"temperature_K": 300}, "method": {"name": "the phonons' Boltzmann equation with three-phonon, four-phonon and isotope scattering, and wave-like tunnelling between branches, on forces from r²SCAN+rVV10", "program": "The DFT code, phono3py 4.13 and FourPhonon 1.3, with our own scripts for the force constants", "known_error": "In our test of r²SCAN near 300 K on 44 crystals that are bonded in three dimensions, it lay typically 13% above single crystals' measured values and 50% above polycrystals', and one in ten was off by a factor of 2."}, "notes": ["In and Al are ordered here on sites with like surroundings, over which a real sample may mix them at random. The conductivity is the ordered model's. Scattering by disorder is left out, so the disordered alloy's may be several times lower, above all where it mixes unlike masses.", "The conductivity is a mean over directions, for the perfect lattice as it is at 0 K, whether or not that survives to this temperature.", "The force constants were fitted to the forces in 100 randomly displaced supercells, with Born charges found by perturbation theory with r²SCAN.", "The strongest bonds set the cubic forces' share, which says little of a loosely held atom.", "The carriers' medians are weighted by the heat that each mode carries, and that of the free path needn't be the product of the other two. These medians follow whichever modes still carry the heat, so more scattering can raise them.", "The carriers' speed along a direction is only its part that way, and the figures that name no direction are of the mean.", "Branches are counted from the lowest at each wavevector.", "The phonons' mesh has 605 wavevectors, and a listed mode's share of the heat is that of all its equivalent wavevectors together. The modes nearest Γ also stand for the longer waves that the mesh misses, so their shares, and those of the lowest frequencies, depend on the mesh. The four-phonon rates are sampled at random, so the lifetime and share of a mode that is scattered mostly that way can be far off.", "Tunnelling between branches is in the conductivity, and is left out of the shares of the heat and of the medians.", "An element's sites are numbered in the order in which the structure lists them.", "Wavevectors q are in the reciprocal axes of the conventional cell.", "The remaining notes are on the crystal's structure and ground state.", "r²SCAN+rVV10 puts Cu's and Ag's filled d levels too high, so such a compound's gap is typically 0.6 to 1.1 eV too narrow, and can close."], "values": {"conductivity_W_per_m_K": 1.7, "conductivity_by_axis_W_per_m_K": {"a": 2.1, "b": 2.1, "c": 0.85}, "isotopically_pure_conductivity_W_per_m_K": 1.7, "conductivity_in_100_nm_grains_W_per_m_K": 1.2, "conductivity_by_axis_within_one_100_nm_grain_W_per_m_K": {"a": 1.5, "b": 1.5, "c": 0.46}, "frequency_below_which_heat_is_carried_in_100_nm_grains_cm-1": {"50%": 42, "90%": 69}, "percent_of_heat_by_the_lowest_three_branches_in_100_nm_grains": 42, "lattice_thermal_diffusivity_mm2_per_s": 1.2, "isochoric_heat_capacity_MJ_per_m3_K": 1.42, "heat_carriers": {"median_free_path_nm": 21, "median_speed_km_per_s": 1.4, "median_lifetime_ps": 14, "percent_of_heat_capacity_that_carries_half_the_heat": 1.3}, "heat_carriers_along_the_best_direction": {"median_speed_km_per_s": 1.0, "median_lifetime_ps": 12, "percent_of_heat_capacity_that_carries_half_the_heat": 1.2}, "heat_carriers_along_the_worst_direction": {"median_speed_km_per_s": 1.3, "median_lifetime_ps": 49, "percent_of_heat_capacity_that_carries_half_the_heat": 0.1}, "frequency_below_which_heat_is_carried_cm-1": {"50%": 30, "90%": 64}, "percent_of_heat_by_frequency_cm-1": {"0 to 10": 5, "10 to 20": 30, "20 to 30": 15, "30 to 40": 10, "40 to 50": 11, "50 to 60": 13, "60 to 70": 9, "70 to 80": 2, "over 80": 4}, "percent_of_heat_by_branch": {"1": 22, "2": 19, "3": 14, "4": 4, "5": 4, "6": 3, "7 to 42": 33}, "modes_that_carry_the_most_heat": [{"branch": 1, "at": "q = (1/11, 0, 0)", "equivalent_wavevectors": 4, "frequency_cm-1": 10, "speed_km_per_s": 1.8, "lifetime_ps": 150, "percent_of_heat": 4.2}, {"branch": 3, "at": "q = (1/11, 0, 0)", "equivalent_wavevectors": 4, "frequency_cm-1": 16, "speed_km_per_s": 3.0, "lifetime_ps": 59, "percent_of_heat": 4.2}, {"branch": 1, "at": "q = (1/11, 0, 1/5)", "equivalent_wavevectors": 8, "frequency_cm-1": 10, "speed_km_per_s": 1.3, "lifetime_ps": 120, "percent_of_heat": 3.1}, {"branch": 3, "at": "q = (1/11, 0, 1/5)", "equivalent_wavevectors": 8, "frequency_cm-1": 24, "speed_km_per_s": 2.6, "lifetime_ps": 30, "percent_of_heat": 3.1}, {"branch": 2, "at": "q = (1/11, 0, 0)", "equivalent_wavevectors": 4, "frequency_cm-1": 11, "speed_km_per_s": 2.0, "lifetime_ps": 86, "percent_of_heat": 2.9}, {"branch": 2, "at": "q = (1/11, 0, 1/5)", "equivalent_wavevectors": 8, "frequency_cm-1": 17, "speed_km_per_s": 2.0, "lifetime_ps": 46, "percent_of_heat": 2.8}, {"branch": 1, "at": "q = (0, 0, 1/5)", "equivalent_wavevectors": 2, "frequency_cm-1": 10, "speed_km_per_s": 1.6, "lifetime_ps": 150, "percent_of_heat": 1.9}, {"branch": 2, "at": "q = (0, 0, 1/5)", "equivalent_wavevectors": 2, "frequency_cm-1": 10, "speed_km_per_s": 1.6, "lifetime_ps": 150, "percent_of_heat": 1.9}], "heat_capacity_weighted_anharmonic_linewidth_percent_of_frequency": 2.2, "cubic_forces_at_classical_thermal_displacements_percent_of_harmonic": 20, "four_phonon_percent_of_heat_carrying_phonons_scattering": 26, "tunnelling_percent_of_conductivity": 7}, "structure": {"cell": {"a": 5.8, "c": 11.512}, "sites": [["Ag", "1a", 0, 0, 0], ["In", "4m", 0, 0.5, 0.2527], ["Al", "1b", 0.5, 0.5, 0.5], ["Se", "4n", 0.2423, 0.2423, 0.3992], ["Se", "4n", 0.2727, 0.2727, 0.8792]], "relaxed_in": "r²SCAN+rVV10", "starting_structure": "a calculated one, made by putting other elements into a structure from the Materials Project or the Crystallography Open Database and relaxing it with the learned potential PET-OMat"}, "ground_state": {"method": "r²SCAN+rVV10", "program": "dft", "energy_above_hull_meV_per_atom": 12, "magnetic_order": "none"}, "notes_on_the_results": {"notes": ["The conductivity would be 38% higher without four-phonon scattering, and 1% lower in the relaxation-time approximation.", "Our own correction for the longest sound waves, which phono3py's mesh samples poorly, gives 12% of the conductivity.", "The grains' walls are taken to scatter every phonon. The conductivity in grains includes 0.11 W/(m K) of tunnelling, which was calculated again with the walls' scattering added to the modes' widths. The values by axis within one grain include tunnelling.", "Tunnelling isn't calculated again for the mean values without four-phonon scattering and with one isotope of each element, but is held at 0.11 W/(m K).", "By the fitted force constants, the lowest optical mode at Γ is 33 cm⁻¹, moving the atoms mostly perpendicular to c, with 47% of its kinetic energy on Ag, 40% on Se (35% on Se2) and 12% on In; and the lowest mode of the waves that double the cell, at Z, is 20 cm⁻¹, moving the atoms mostly perpendicular to c, with 49% of its kinetic energy on Se (31% on Se1 and 18% on Se2) and 41% on In. Under 40 cm⁻¹ the fit can be off by tens of cm⁻¹, and can hide a weak instability. A mode can be low because its atoms are heavy, so these shares needn't show which atom is held most loosely.", "A separate calculation of its harmonic spectrum, by frozen waves, found no imaginary mode at its own wavevectors."]}, "run_times": {"this_property": ["Drawing of randomly displaced supercells: 2 s on 4 vCPUs (AMD EPYC).", "r²SCAN+rVV10 single point, 104 runs: from 12 s (42 atoms, 6 k-points) to 42 s (70 atoms, 2×2×2 k-mesh) on 16 vCPUs (AMD EPYC), summing to 42 min.", "r²SCAN DFPT permittivity and Born charges with their ground state (14 atoms, 64 k-points, 216-point k-mesh for the density and further k-points of its own for the field's response): 2.0 min on 16 vCPUs (AMD EPYC).", "phono3py and FourPhonon, phonon Boltzmann transport with three-phonon scattering and randomly sampled four-phonon processes, after a fit of force constants to given forces (14 atoms, 605 three-phonon q-points): 3.5 min on 16 vCPUs (AMD EPYC).", "Together these used 13 vCPU-hours."]}}